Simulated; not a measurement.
{"formula": "Ag2MgSnS4", "space_group": "P-42m", "property": "spin–orbit splittings at the band edges", "method": {"name": "r²SCAN with spin–orbit coupling", "program": "dft", "known_error": "In our tests on 11 semiconductors with no atom heavier than tellurium, r²SCAN's split-off energies were typically 5% under the measured ones (in Carrier and Wei, arXiv:cond-mat/0403409), while its gaps are usually too narrow, and its spin splittings have had only one test against measurement (Sakano et al., arXiv:1205.3005)."}, "notes": ["The bands, and so the gap, were made self-consistent with spin–orbit coupling, with no atom moved.", "The remaining notes are on the crystal's structure and ground state.", "r²SCAN puts Cu's and Ag's filled d levels too high, so such a compound's gap is typically 0.6 to 1.1 eV too narrow, and can close."], "caution": "Some of these results are doubtful; see the notes after them.", "structure": {"cell": {"a": 5.65, "c": 5.98}, "sites": [["Ag", "2e", 0.5, 0, 0], ["Mg", "1b", 0.5, 0.5, 0.5], ["Sn", "1c", 0, 0, 0.5], ["S", "4n", 0.2471, 0.2471, 0.2653]], "relaxed_in": "r²SCAN", "starting_structure": "a calculated one, made by putting other elements into a structure from the Materials Project or the Crystallography Open Database and relaxing it with the learned potential PET-OMat"}, "values": {"r²SCAN_gap_without_the_coupling_eV": 0.94, "r²SCAN_gap_with_the_coupling_eV": 0.92, "valence_top_at": "Γ", "conduction_bottom_at": "Γ", "valence_spin_splitting_meV": 0, "valence_spin_splitting_coefficient_α_eV_Å": 0.08, "conduction_spin_splitting_meV": 0, "conduction_spin_splitting_coefficient_α_eV_Å": 0.11}, "ground_state": {"method": "r²SCAN", "program": "dft", "energy_above_hull_meV_per_atom": 22, "magnetic_order": "none"}, "notes_on_the_results": {"notes": ["r²SCAN's gap with the coupling, 0.92 eV, is well under HSE06's with spin–orbit coupling, 1.58, which can make the spin splittings many times too large.", "Without the coupling, neither edge is a threefold level that lies clear of the other bands, so no split-off energy is given.", "Spins at the valence edge: the band's two branches lie within 1 meV of each other. Near Γ they part by 2αk, with a linear coefficient α of 0.08 eV Å across [0 0 1] and next to nothing along it. The two branches carry next to no spin.", "Spins at the conduction edge: the band's two branches lie within 1 meV of each other. Near Γ they part by 2αk, with a linear coefficient α of 0.11 eV Å across [0 0 1] and next to nothing along it. The spins turn the opposite way to k as k goes round the point, in Dresselhaus's pattern. Their component along any one axis makes up at most 50% of their squared length, with each direction of k weighted by its splitting squared. By the same measure, Rashba's pattern makes up 0%.", "The remaining notes are on the crystal's structure and ground state.", "Another structure of this formula, one from Alexandria in space group I-4, lies 17 meV per atom below the crystal."]}, "run_times": {"this_property": ["r²SCAN+SOC single point with band energies (8 atoms, 5×5×5 k-mesh, with a search for the band edges over many further k-points): 19 s on 16 vCPUs (AMD EPYC)."]}}